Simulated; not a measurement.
{"formula": "Ca2Rh5B4", "space_group": "Fmmm", "property": "vacancy", "of": {"defect": "Rh vacancy", "site": ["Rh", "8e", 0.25, 0.25, 0], "charge": 0}, "method": {"name": "r²SCAN supercell, relaxed in a fixed cell", "program": "dft", "known_error": "In 25 pure metals the vacancy's energy was 0.3 eV from the measured one on average and up to 1.1 eV off; no alloy or metallic compound was checked, and of magnetic compounds only two oxides, whose O vacancies were 0.3 and 0.9 eV too high."}, "notes": ["It is in a supercell of 66 atoms that repeats every 9.8 Å.", "In the compound the chemical potential of Rh is at most its element's, and wherever it is lower, the vacancy costs less by as much.", "An element's sites are numbered in the order in which the structure lists them."], "values": {"formation_energy_with_its_atom_put_in_its_element_eV": 2.87, "the_same_with_no_atom_moved_eV": 3.05, "element_as": "fcc Rh (space group Fm-3m)", "change_of_net_moment_muB": 0.0}, "structure": {"cell": {"a": 5.471, "b": 9.772, "c": 11.2}, "sites": [["Ca", "8i", 0, 0, 0.3574], ["Rh", "4a", 0, 0, 0], ["Rh", "8e", 0.25, 0.25, 0], ["Rh", "8f", 0.25, 0.25, 0.25], ["B", "16m", 0, 0.1612, 0.1303]], "relaxed_in": "r²SCAN", "starting_structure": "a measured one from the Crystallography Open Database"}, "ground_state": {"method": "r²SCAN", "program": "dft", "energy_above_hull_meV_per_atom": 4, "magnetic_order": "none"}, "notes_on_the_results": {"notes": ["Of the sites that DFT relaxed, the cheapest is Rh2.", "Relaxing moves the nearest atoms: 4 B by 0.04 Å outwards.", "A learned potential (PET-OMat) gave DFT its first guesses, and found no other low minimum by pushing the atoms around this vacancy. Also relaxed: Rh1, 0.13 eV higher (its largest move is B's 0.25 Å); Rh3 from its first guess, 0.59 eV higher (its largest move is Ca's 0.10 Å); Rh3 from a pushed guess, 0.91 eV higher (its largest move is B's 1.31 Å and its shortest new contact is B–B at 1.73 Å). Part of that comparison is only on the relaxation's coarser k-points."]}, "run_times": {"this_property": ["The learned potential PET-OMat, relaxations of a supercell with a vacancy (65 atoms, 3 defect positions): 51 s on 16 vCPUs (AMD EPYC).", "r²SCAN relaxation in a fixed cell, 5 runs (3×3×3 k-mesh): from 29 s to 52 s (both of those: 65 atoms, 5 steps) on 16 vCPUs (AMD EPYC), summing to 3.4 min.", "r²SCAN single point, 14 runs: from 18 s (65 atoms, 3×3×3 k-mesh) to 88 s (65 atoms, 180 k-points) on 16 vCPUs, summing to 13 min.", "r²SCAN single point (11 atoms, 162 k-points): 11 s on 4 vCPUs (AMD EPYC).", "Together these used 4.6 vCPU-hours.", "Its runs, timed or not, include those on the perfect crystal, but not any shared ones behind its element's energy."]}}